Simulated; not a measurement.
{"property": "core-level binding energies and their shifts (XPS)", "surface": "Ru(0001), with a quarter layer of O in hcp hollows (2×2)", "species": "Mo(NMe2)4 (tetrakis(dimethylamido)molybdenum), adsorbed whole. Its Mo is bonded to 1 O and 1 Ru of the surface; 2 of its N are each bonded to 1 Ru of the surface.", "structure_from": "r²SCAN+rVV10 in our DFT code relaxed it, after a search with a learned potential. It's the lowest structure found in which the adsorbate stays whole, and its reactions, which may lead lower, weren't searched for. In that functional it lies at -3.40 eV from the clean slab and the free adsorbate.", "series": ["Core levels after adsorption of compounds of Mo on Ru(0001), with a quarter layer of O in hcp hollows (2×2), changing the ligands", "Core levels after adsorption of the compounds M(NMe2)4 on Ru(0001), with a quarter layer of O in hcp hollows (2×2), changing the central atom M", "Core levels after adsorption of Mo(NMe2)4 on metals with adsorbed O, changing the metal, with its usual cover of O", "Core levels after adsorption of Mo(NMe2)4 on the metals, nitrides and oxides that meet in selective deposition, changing the surface", "Core levels after adsorption of Mo(NMe2)4 on Ru(0001), changing how the surface is ended"], "slab": "The slab was cut from the bulk crystal, with 4 atomic layers. The lowest 2 are held at the bulk's places. Here its cell has 64 Ru, 4 O, Mo, 8 C, 4 N and 24 H in all, on 1.01 nm², which makes 0.99 of the added species per nm².", "definition": "A binding energy is the energy that takes one electron out of that atom's core shell, with the other electrons relaxed and the nuclei held, as in the main line of an X-ray photoelectron spectrum (XPS). It counts from the Fermi level. For a shift from a gas, the clean face's work function is added. A shift is this line less the other, so that a positive one is a higher binding energy. Its initial-state part is the change in the depth of the shell's Kohn–Sham level without a hole, and its final-state part is the rest, which is negative where the hole is better screened. Satellites, multiplets and vibrations are left out.", "method": "Plane-wave PAW DFT in VASP 6.6.1, in r²SCAN, RPBE and PBEsol, all on that one structure, with a cutoff of 450 eV, real-space projectors, Gaussian smearing of 0.15 eV, a shifted 3×3 mesh, and the Coulomb kernel cut off across the vacuum. The PAW files are Ru, O, Mo_sv, C, N_GW and H. Each energy is the difference of two self-consistent total energies, with and without the hole (ΔSCF). The hole is spherical and has no spin, and the rest of the core is frozen. The runs have no spin. The electron goes to the Fermi level. Our own classical correction, for a charge and its mirror image with the calculated dipole, takes out the repulsion of the hole's periodic images. Charges are Bader's, from critic2, and count the hole's own. They're only a rough guide to a shift, since a hole makes its atom's basin swell, and the border between two atoms of one element moves easily. So a species' gain of Bader electrons overstates what the hole draws from the slab, most of all where its atom is bonded to the surface. A bond here is a distance within about 0.4 Å of the sum of two covalent radii.", "scale": "The calculation gives only differences, so each functional is made to match one measured line of each element, which no shift depends on: Mo 3d5/2 at 227.9 eV from the Fermi level in molybdenum (as given by the X-Ray Data Booklet); N 1s at 405.52 eV in NH3 gas (as given by Jana and Herbert, 2023); C 1s at 290.84 eV in CH4 gas (as given by Wang and Chong, 2025); Ru 3d5/2 at 280 eV from the Fermi level in ruthenium (as given by the X-Ray Data Booklet); O 1s at 539.9 eV in H2O gas (as given by Ozaki et al., 2016).", "known_errors": "Our lab check was on faces of metals, clean and with atoms or small molecules. r²SCAN missed 19 measured shifts of the substrate's own top atoms by 0.07 eV on average, or 20% of their mean size (RPBE by 0.06 eV and PBEsol by 0.06 eV), and by 0.1 at most, and had the right sign in 15 of the 15 of 0.2 eV or more. It missed 34 binding energies by 0.20 eV on average, or 0.05% (RPBE by 0.26 eV and PBEsol by 0.27 eV), and by 0.7 at most. In a change of those from one species or surface to another it missed by 0.29 eV, or 23% of the changes' mean size. That met our own marks. It had no case like this one, with such a species on this sort of substrate, so these values' errors may be larger. A transition metal's own line in a compound is less sure: r²SCAN missed 6 measured shifts of Ti, Cr, Fe and Co between gases by 0.45 eV on average, or 18% (HSE06 by 0.30 eV). The scale of Mo is set in a metallic crystal, and carries over to other materials less well. On such scales r²SCAN's binding energies of gases were off from measurements by -0.1 to +0.1 eV for Sn, -1.2 to -0.3 eV for Ti, -1.1 to -0.3 eV for Cr, +0.3 to +0.4 eV for Fe and +0.2 to +0.9 eV for Co (at most 0.3%), and no other element was tested. A distance between such a line and another element's has that error too, and shifts between like compounds should be surer. On the molecules by which we chose the PAW files, r²SCAN's shifts differed on average from those of all-electron PySCF, whose whole core relaxes, by 0.17 eV for Mo (3%; 4 molecules; 0.04 eV in the final-state part alone), 0.04 eV for N (1%; 8 molecules; 0.02 eV in the final-state part alone), 0.05 eV for C (1%; 10 molecules; 0.03 eV in the final-state part alone), 0.34 eV for Ru (5%; 3 molecules; 0.07 eV in the final-state part alone) and 0.03 eV for O (2%; 8 molecules; 0.05 eV in the final-state part alone). In tests on Al, Cu or Ru, a line moved by 0.02 eV on average and 0.07 at most with the holes twice as far apart, at the same coverage (6 holes, in PBEsol); by 0.01 eV on average and 0.02 at most with a finer k-mesh (6 holes, in PBEsol); by 0.04 eV on average and 0.14 at most with a cutoff of 600 eV and exact projectors (6 holes, in r²SCAN). At the top of a tall species the holes' distance moved one by 0.11 eV. No thicker slab of a metal was tested. No shift of a surface species from a free molecule was checked against measurements, and such a one also has the error of the face's vacuum level. The lines are for this coverage, and include the field of the species in the other cells. In three PBEsol tests outside metals, a quarter of the coverage moved a line by 0.14 to 0.37 eV, or 14 to 27% of the species' change to the vacuum level. A line also depends on its structure: bonds 0.02 Å shorter moved one molecule's Hf 4f by 0.22 eV.", "doubts_on_the_structure": ["It counts as whole, but has 1 Mo–N bond stretched by over 18%, and so has gone part of the way to a reaction."], "substrate": {"about": "Its own lines are of a hole in a supercell of 96 atoms of the bulk crystal, at the slab's calculated lattice. The scales' crystals have lattices of their own, so even a pure metal's line can differ a little from the one that sets its scale.", "binding_energy_eV": {"Ru 3d5/2": {"r²SCAN": 279.99, "RPBE": 280.0, "PBEsol": 279.99}}, "clean_face's_work_function_eV": {"r²SCAN": 5.21, "RPBE": 5.02, "PBEsol": 5.3}, "work_function_with_the_species_in_r²SCAN_eV": 3.3}, "lines": [{"line": "Mo 3d5/2", "atom": "Mo1", "which_is": "Mo in Mo(NMe2)4, bonded to 4 N, and to O and Ru of the surface", "atoms_like_it_with_itself": 1, "bond_lengths_ang": {"N": [1.96, 2.0, 2.25, 2.35], "surface O": [2.15], "surface Ru": [2.48]}, "height_over_the_clean_face's_outermost_heavy_atom_ang": 1.3, "binding_energy_eV": {"r²SCAN": 229.0, "RPBE": 228.88, "PBEsol": 228.88}, "shifts": [{"from": "free Mo(NMe2)4's Mo bonded to 4 N", "eV": {"r²SCAN": 0.72, "RPBE": 0.58, "PBEsol": 0.9}, "initial-state_part_in_r²SCAN_eV": 3.94, "final-state_part_in_r²SCAN_eV": -3.22}], "in_r²SCAN": {"bader_charge_without_and_with_the_hole_e": [1.88, 1.44], "species'_gain_of_bader_electrons_with_the_hole": 1.18, "correction_for_the_hole's_images_already_included_eV": 0.0}}, {"line": "N 1s", "atom": "N2", "which_is": "N in Mo(NMe2)4, bonded to 2 C and Mo, and to Ru of the surface", "atoms_like_it_with_itself": 2, "bond_lengths_ang": {"C": [1.47, 1.47], "Mo": [2.35], "surface Ru": [2.24]}, "height_over_the_clean_face's_outermost_heavy_atom_ang": 1.1, "binding_energy_eV": {"r²SCAN": 397.79, "RPBE": 397.87, "PBEsol": 398.06}, "shifts": [{"from": "free Mo(NMe2)4's N bonded to 2 C and Mo", "eV": {"r²SCAN": -0.07, "RPBE": -0.14, "PBEsol": 0.11}, "initial-state_part_in_r²SCAN_eV": 2.22, "final-state_part_in_r²SCAN_eV": -2.29}], "in_r²SCAN": {"bader_charge_without_and_with_the_hole_e": [-1.12, -1.14], "species'_gain_of_bader_electrons_with_the_hole": 0.72, "range_of_the_like_atoms'_initial-state_shifts_from_this_one_eV": [0.0, 0.13], "correction_for_the_hole's_images_already_included_eV": -0.01}}, {"line": "C 1s", "atom": "C3", "which_is": "C in Mo(NMe2)4, bonded to 3 H and N", "atoms_like_it_with_itself": 8, "bond_lengths_ang": {"H": [1.08, 1.1, 1.1], "N": [1.48]}, "height_over_the_clean_face's_outermost_heavy_atom_ang": 1.9, "binding_energy_eV": {"r²SCAN": 284.92, "RPBE": 284.93, "PBEsol": 284.9}, "shifts": [{"from": "free Mo(NMe2)4's C bonded to 3 H and N", "eV": {"r²SCAN": -0.45, "RPBE": -0.54, "PBEsol": -0.34}, "initial-state_part_in_r²SCAN_eV": 1.4, "final-state_part_in_r²SCAN_eV": -1.85}], "in_r²SCAN": {"bader_charge_without_and_with_the_hole_e": [0.27, -0.81], "species'_gain_of_bader_electrons_with_the_hole": 0.63, "range_of_the_like_atoms'_initial-state_shifts_from_this_one_eV": [-0.12, 0.73], "correction_for_the_hole's_images_already_included_eV": -0.02}}, {"line": "N 1s", "atom": "N4", "which_is": "N in Mo(NMe2)4, bonded to 2 C and Mo", "atoms_like_it_with_itself": 1, "bond_lengths_ang": {"C": [1.45, 1.46], "Mo": [2.0]}, "height_over_the_clean_face's_outermost_heavy_atom_ang": 2.8, "binding_energy_eV": {"r²SCAN": 397.79, "RPBE": 397.85, "PBEsol": 398.05}, "shifts": [{"from": "free Mo(NMe2)4's N bonded to 2 C and Mo", "eV": {"r²SCAN": -0.06, "RPBE": -0.16, "PBEsol": 0.09}, "initial-state_part_in_r²SCAN_eV": 2.37, "final-state_part_in_r²SCAN_eV": -2.43}], "in_r²SCAN": {"bader_charge_without_and_with_the_hole_e": [-1.11, -1.13], "species'_gain_of_bader_electrons_with_the_hole": 0.88, "correction_for_the_hole's_images_already_included_eV": -0.03}}, {"line": "N 1s", "atom": "N5", "which_is": "N in Mo(NMe2)4, bonded to 2 C and Mo", "atoms_like_it_with_itself": 1, "bond_lengths_ang": {"C": [1.46, 1.46], "Mo": [1.96]}, "height_over_the_clean_face's_outermost_heavy_atom_ang": 2.4, "binding_energy_eV": {"r²SCAN": 398.14, "RPBE": 398.15, "PBEsol": 398.33}, "shifts": [{"from": "free Mo(NMe2)4's N bonded to 2 C and Mo", "eV": {"r²SCAN": 0.28, "RPBE": 0.14, "PBEsol": 0.37}, "initial-state_part_in_r²SCAN_eV": 2.74, "final-state_part_in_r²SCAN_eV": -2.46}], "in_r²SCAN": {"bader_charge_without_and_with_the_hole_e": [-1.13, -1.15], "species'_gain_of_bader_electrons_with_the_hole": 0.86, "correction_for_the_hole's_images_already_included_eV": -0.01}}, {"line": "Ru 3d5/2", "atom": "Ru6", "which_is": "surface Ru bonded to O and 9 Ru, and to Mo of the species", "atoms_like_it_with_itself": 1, "bond_lengths_ang": {"O": [2.04], "Ru": "2.57 to 2.83", "species Mo": [2.48]}, "height_over_the_clean_face's_outermost_heavy_atom_ang": -1.2, "binding_energy_eV": {"r²SCAN": 280.16, "RPBE": 280.15, "PBEsol": 280.13}, "shifts": [{"from": "the substrate's own line", "eV": {"r²SCAN": 0.16, "RPBE": 0.15, "PBEsol": 0.13}, "initial-state_part_in_r²SCAN_eV": 0.09, "final-state_part_in_r²SCAN_eV": 0.07}], "in_r²SCAN": {"bader_charge_without_and_with_the_hole_e": [0.05, -0.26], "correction_for_the_hole's_images_already_included_eV": 0.0}}, {"line": "O 1s", "atom": "O7", "which_is": "surface O bonded to 3 Ru, and to Mo of the species", "atoms_like_it_with_itself": 1, "bond_lengths_ang": {"Ru": [2.04, 2.08, 2.09], "species Mo": [2.15]}, "height_over_the_clean_face's_outermost_heavy_atom_ang": 0.1, "binding_energy_eV": {"r²SCAN": 530.55, "RPBE": 530.63, "PBEsol": 530.91}, "in_r²SCAN": {"bader_charge_without_and_with_the_hole_e": [-0.99, -0.71], "correction_for_the_hole's_images_already_included_eV": 0.0}}, {"line": "Ru 3d5/2", "atom": "Ru8", "which_is": "surface Ru bonded to 9 Ru, and to N of the species", "atoms_like_it_with_itself": 2, "bond_lengths_ang": {"Ru": "2.64 to 2.74", "species N": [2.25]}, "height_over_the_clean_face's_outermost_heavy_atom_ang": -1.1, "binding_energy_eV": {"r²SCAN": 279.67, "RPBE": 279.7, "PBEsol": 279.73}, "shifts": [{"from": "the substrate's own line", "eV": {"r²SCAN": -0.32, "RPBE": -0.3, "PBEsol": -0.27}, "initial-state_part_in_r²SCAN_eV": -0.28, "final-state_part_in_r²SCAN_eV": -0.04}], "in_r²SCAN": {"bader_charge_without_and_with_the_hole_e": [0.16, -0.14], "correction_for_the_hole's_images_already_included_eV": 0.0}}], "agreement_of_the_functionals": {"shifts_whose_sign_they_agree_on": 5, "shifts_whose_sign_they_disagree_on": 1, "other_shifts_within_0.1_eV_of_zero_in_one_or_more": 1, "their_mean_span": "0.19 eV, or 65% of the shifts' mean size"}, "clean_face's_top_atoms'_binding_energies_in_r²SCAN_eV": ["O bonded to 3 Ru, 0.0 Å deep: 530.12", "Ru bonded to O and 9 Ru, 1.1 Å deep: 280.10", "Ru bonded to 9 Ru, 1.2 Å deep: 279.49", "Ru bonded to 12 Ru, 3.2 Å deep: 280.20"], "structure": {"about": "In Å, with z along the outward normal. The atoms with lines are numbered, and the rest of the species and the slab's nearest atoms follow.", "cell_ang": [[10.788, 0.0, 0.0], [-5.394, 9.343, 0.0], [0.0, 0.0, 23.0]], "atoms": ["Mo1 0.00 0.00 0.00", "N2 -2.31 -0.35 -0.20", "C3 2.94 0.75 0.61", "N4 0.09 -1.30 1.51", "N5 -0.23 1.61 1.09", "Ru6 -0.04 -0.18 -2.48", "O7 -0.05 -1.78 -1.21", "Ru8 2.62 -0.24 -2.39", "C 0.11 2.99 0.76", "C -0.94 1.64 2.36", "H 0.54 3.48 1.65", "H -0.79 3.55 0.47", "H 0.84 3.05 -0.04", "H -1.34 0.66 2.63", "H -1.78 2.35 2.30", "H -0.28 1.99 3.16", "C -2.71 -1.64 0.39", "C -3.16 0.63 0.50", "H -2.19 -2.48 -0.07", "H -3.79 -1.80 0.27", "H -2.49 -1.63 1.46", "H -3.13 0.46 1.58", "H -2.86 1.65 0.28", "H -4.21 0.50 0.19", "C 0.56 -0.93 2.84", "C -0.04 -2.75 1.48", "H 1.40 -1.57 3.15", "H 0.89 0.11 2.88", "H -0.23 -1.07 3.59", "H 0.91 -3.22 1.78", "H -0.30 -3.11 0.49", "H -0.81 -3.08 2.19", "C 2.71 -1.56 0.38", "N 2.23 -0.28 -0.17", "H 2.19 -2.41 -0.06", "H 2.57 -1.58 1.46", "H 3.78 -1.67 0.18", "H 2.76 0.59 1.68", "H 2.63 1.75 0.34", "H 4.02 0.67 0.44", "O -2.72 -6.42 -1.33", "O 2.67 -6.42 -1.31", "Ru -1.45 -2.64 -2.48", "Ru 1.38 -2.63 -2.47", "O -5.42 -1.80 -1.32", "Ru -2.69 -0.26 -2.40", "Ru -1.38 0.55 -4.54", "Ru 1.31 0.55 -4.54", "Ru 1.22 2.05 -2.43", "Ru -1.31 2.07 -2.45", "Ru 2.66 -1.80 -4.53", "Ru 4.01 0.54 -4.51", "Ru -0.04 -1.82 -4.60", "Ru 3.94 -2.62 -2.46", "Ru 4.10 2.06 -2.44", "Ru 5.36 -0.15 -2.44", "Ru -4.01 -2.63 -2.46", "Ru -0.04 4.43 -2.54", "Ru 6.63 2.06 -2.44", "Ru -2.74 -4.81 -2.46", "Ru -0.04 -4.91 -2.54", "Ru 2.66 -4.81 -2.46"]}, "run_times": ["the ground state of a slab in VASP, in PBEsol and then RPBE and then r²SCAN (105 atoms): 1,307 s on 16 vCPUs (AMD EPYC).", "a core hole of a slab in VASP, in PBEsol and then RPBE and then r²SCAN, 8 runs (105 atoms): 1,453 to 2,894 s each on 16 vCPUs (AMD EPYC, Intel Xeon)."]}